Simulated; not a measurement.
{"formula": "Co4(C2O4)(PO4)2·2H2O", "space_group": "P2_1/c", "property": "magnetic ordering temperature, exchange couplings and magnons", "method": {"name": "r²SCAN+U+rVV10 (U = 2.3 eV on Co) fit to collinear orders' energies, with a classical Monte Carlo", "program": "The DFT code and UppASD 6.0.2", "known_error": "On oxides and fluorides with a U it was mostly too low, and came within a quarter of the measured ordering temperature for 7 of 9 in our first test but only 1 of 11 in a second, where it gave 0.1 to 2 times the measured one, and it was far too high for a ferromagnetic iodide."}, "notes": ["These values belong to the calculated collinear order, which may well not be the real one, and another order would have others.", "The couplings are from the energies of collinear orders, with the relaxed crystal held. 23 runs were made, in cells of up to 104 atoms. The k-meshes have 12 to 24 points.", "The Curie–Weiss temperature is much rougher than an ordering temperature, and can have the wrong sign where couplings compete.", "A coupling's neighbours are the number of such pairs that an atom of its first site has, on average.", "With the same couplings, quantum spins S would have mean-field and Curie–Weiss temperatures (S + 1)/S times as large as these classical ones.", "With a U the couplings and magnons may still be too strong. Classical spins order too low, which can hide that in the temperature.", "An element's sites are numbered as they come in the structure.", "The remaining notes are on the crystal's structure and ground state.", "In our tests on oxides, the gap in r²SCAN with a U missed measured ones by 0.5 eV on average, and was about as often too wide as too narrow.", "r²SCAN+U+rVV10 can choose the wrong magnetic order, or give one to a crystal that really has none."], "values": {"neel_temperature_K": 13, "mean_field_temperature_K": 27, "curie_weiss_temperature_K": -32, "model_keeps_the_order": null, "magnon_bandwidth_meV": null, "mean_spins_with_what_they_induce_μB": {"Co1": 3.0, "Co2": 3.0}, "chief_couplings": [{"pair": "Co1–Co2", "distance_Å": 3.34, "neighbours": 1, "spins": "parallel", "J_meV": 0.77}, {"pair": "Co1–Co2", "distance_Å": 3.82, "neighbours": 1, "spins": "opposed", "J_meV": -1.56}, {"pair": "Co1–Co2", "distance_Å": 3.82, "neighbours": 1, "spins": "opposed", "J_meV": -1.31}, {"pair": "Co1–Co2", "distance_Å": 5.47, "neighbours": 1, "spins": "parallel", "J_meV": 0.06}, {"pair": "Co1–Co2", "distance_Å": 5.54, "neighbours": 2, "spins": "opposed", "J_meV": -0.08}, {"pair": "Co1–Co2", "distance_Å": 5.72, "neighbours": 1, "spins": "parallel", "J_meV": 0.04}, {"pair": "Co1–Co2", "distance_Å": 5.8, "neighbours": 1, "spins": "parallel", "J_meV": -1.17}, {"pair": "Co1–Co2", "distance_Å": 5.8, "neighbours": 1, "spins": "parallel", "J_meV": -0.43}, {"pair": "Co2–Co2", "distance_Å": 3.72, "neighbours": 2, "spins": "opposed", "J_meV": -1.46}, {"pair": "Co2–Co2", "distance_Å": 4.76, "neighbours": 2, "spins": "parallel", "J_meV": -0.04}, {"pair": "Co2–Co2", "distance_Å": 5.51, "neighbours": 1, "spins": "opposed", "J_meV": -2.62}, {"pair": "Co1–Co1", "distance_Å": 3.88, "neighbours": 2, "spins": "opposed", "J_meV": -1.56}, {"pair": "Co1–Co1", "distance_Å": 4.76, "neighbours": 2, "spins": "parallel", "J_meV": -0.07}, {"pair": "Co1–Co1", "distance_Å": 4.84, "neighbours": 1, "spins": "opposed", "J_meV": -0.19}]}, "structure": {"cell": {"a": 7.822, "b": 4.757, "c": 15.298, "beta": 115.88}, "sites": [["Co", "4e", 0.0678, 0.0322, 0.3603], ["Co", "4e", 0.3877, 0.5299, 0.3026], ["H", "4e", 0.1341, 0.7362, 0.5161], ["H", "4e", 0.2901, 0.5268, 0.035], ["C", "4e", 0.432, 0.1236, 0.9926], ["P", "4e", 0.188, 0.5275, 0.6867], ["O", "4e", 0.0357, 0.6387, 0.5905], ["O", "4e", 0.1444, 0.6732, 0.767], ["O", "4e", 0.1847, 0.2056, 0.6919], ["O", "4e", 0.2109, 0.6682, 0.9879], ["O", "4e", 0.3314, 0.1994, 0.9058], ["O", "4e", 0.3879, 0.6406, 0.7092], ["O", "4e", 0.4325, 0.2322, 0.0671]], "relaxed_in": "r²SCAN+U+rVV10 (U = 2.3 eV on Co)", "starting_structure": "a measured one from the Crystallography Open Database"}, "ground_state": {"method": "r²SCAN+U+rVV10", "program": "dft", "energy_above_hull_meV_per_atom": 36, "magnetic_order": "antiferromagnetic"}, "notes_on_the_results": {"notes": ["They are fitted to E = −Σ J e·e over pairs of unit vectors, so a positive J favours parallel spins. There are 16 couplings, out to 6.0 Å, which take in those of longer bonds. Of the couplings, 1 is too small to tell from none, and taken as none. The fit has no separate term for one bond within that reach, at 5.82 Å, so its coupling is either missing or taken in by others. The fit misses the energies by 0.02 meV per spin, where those energies span 7.4 meV per spin.", "All of one atom's couplings add up to: Co1 +5.46, Co2 +7.74 meV. In such a sum each counts as positive where it favours this order. In the model, parallel spins lie 7.4 meV per spin above this order, with the structure held.", "Cooled in UppASD, the model ends in a spiral or canted state, 0.03 meV per spin below this order. That gain is 0.8% of the cooled state's energy. In that state the Co1–Co2 pairs at 3.82 Å that are opposed in this order have a mean cosine of −0.88, and the Co1–Co2 pairs at 5.80 Å that are parallel in this order have a mean cosine of +0.70. The gain is under twice what the fit misses its own energies by, so it doesn't show which state is really lower.", "In a classical Monte Carlo (UppASD) the cooled state orders at 13 K, against 27 K in mean field. That state isn't the collinear order that was calculated, but is nearly level with it and has no net moment either, so its temperatures are taken for the crystal's."]}, "run_times": {"this_property": ["r²SCAN+U+rVV10 single point, 23 runs (spin-polarised): from 24 s (52 atoms, 24 k-points) to 2.3 min (104 atoms, 12 k-points) on 16 vCPUs, summing to 22 min.", "UppASD, classical Heisenberg Monte Carlo temperature scan with the model's ground state (8 spins and 56 couplings per cell, supercells of some thousands of spins): 20 s on 16 vCPUs (Intel Xeon).", "Together these used 5.8 vCPU-hours."]}}